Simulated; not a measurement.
{"formula": "Ag3SnCl2F6", "space_group": "C2/m", "property": "band gap", "method": {"name": "HSE06, without phonons or spin–orbit coupling", "program": "dft", "known_error": "In our tests HSE06 left no gap in two magnets that are measured to have one of about 1 eV or more."}, "notes": ["The calculation keeps the crystal's symmetry, so it could miss a gap that needs orbitals or charges to order, or atoms to pair.", "The remaining notes are on the crystal's structure and ground state.", "Without a U, r²SCAN can turn an insulating oxide or halide with moments into a metal.", "r²SCAN can give a metal moments that are too large, or that the real one lacks, and can choose the wrong order."], "caution": "The crystal's structure or ground state is in some doubt; see the notes after the results.", "values": {"band_gap_eV": 0.0, "sizes_of_the_largest_moments_within_atomic_spheres_μB": {"Ag": 0.37, "Cl": 0.12}}, "structure": {"cell": {"a": 12.847, "b": 6.675, "c": 4.773, "beta": 88.22}, "sites": [["Ag", "2a", 0, 0, 0], ["Ag", "4f", 0.25, 0.25, 0.5], ["Sn", "2d", 0, 0.5, 0.5], ["Cl", "4i", 0.1794, 0, 0.1734], ["F", "4i", 0.3688, 0, 0.7253], ["F", "8j", 0.0636, 0.2856, 0.7269]], "relaxed_in": "r²SCAN", "starting_structure": "a calculated one from the Alexandria database"}, "ground_state": {"method": "r²SCAN", "program": "dft", "energy_above_hull_meV_per_atom": 0, "band_gap_eV": 0.0, "band_gap_with_spin_orbit_eV": 0.0, "magnetic_order": "antiferromagnetic", "kind_of_order_is_decided_in_this_method": false}, "notes_on_the_results": {"notes": ["The bands touch, cross or nearly do, so any gap is under 0.05 eV.", "The band edges aren't followed once the gap has closed, so how far the bands overlap or have crossed is unknown.", "The remaining notes are on the crystal's structure and ground state.", "The magnetic order is undecided, since the lowest states are too close to rank with confidence.", "The ground state's Fermi level lies about 0.4 eV below a gap of about 2.2 eV, with 2 holes between them for every 24 atoms."]}, "run_times": {"this_property": ["HSE06 single point with band energies (24 atoms, 45 k-points, bands at 7 k-points, spin-polarised): 1.9 min on 32 vCPUs (Intel Xeon).", "PBEsol+U single point (24 atoms, 12 k-points, spin-polarised): 16 s on 4 vCPUs (Intel Xeon).", "HSE06 single point (24 atoms, 45 k-points, spin-polarised): 43 s on 32 vCPUs (Intel Xeon).", "Together these used 86 vCPU-minutes."]}}